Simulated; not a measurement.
{"formula": "La4InSnO", "space_group": "Cmcm", "property": "Mössbauer parameters", "of": {"nucleus": "119Sn"}, "method": {"name": "r²SCAN", "program": "dft", "known_error": "In our tests its isomer shifts missed 27 measured ones by 0.12 mm/s on average, and its splittings were typically a quarter off, and too large for tin(II)."}, "notes": ["The parameters are for atoms at rest. Velocities are for the γ ray of 23.87 keV. The splitting has the sign of eQVzz, for the excited level's tabulated quadrupole moment Q of −132 mb (Stone, IAEA, INDC(NDS)-0833, 2021).", "The hyperfine field rests on the calculated magnetic order, leaves out its orbital and dipolar parts, and isn't given as a value. At Sb in Pd₂MnSb it was 15% too large (Phys. Rev. C 13, OSTI 7362589).", "The isomer shift is against CaSnO₃ or SnO₂, from the density at the nucleus by a straight line that is fitted to the measured shifts of 27 sites. How well it ranks similar crystals hasn't been tested.", "Spin–orbit coupling is left out, which can move the gradients at and beside In and Sn. In our tests it moved some heavy elements' by next to nothing, and Bi's in Bi₂Se₃ by over half.", "The gradients are those of the magnetic state, whose order, uneven filling of the orbitals or slight distortion can give a site a gradient or an asymmetry that the structure's symmetry forbids.", "Where the asymmetry is near 1, the signs and Vzz's axis say little."], "caution": "The crystal's structure or ground state is in some doubt; see the notes after the results.", "values": {"sites": {"Sn": {"isomer_shift_mm_per_s": 1.83, "quadrupole_splitting_mm_per_s": 0.45, "Vzz_1e21_V_per_m2": 4.73, "asymmetry": 0.98, "contact_hyperfine_field_T": null}}}, "structure": {"cell": {"a": 6.893, "b": 17.795, "c": 6.882}, "sites": [["La", "4c", 0, 0.0652, 0.25], ["La", "4c", 0, 0.4213, 0.25], ["La", "8d", 0.25, 0.25, 0], ["In", "4c", 0, 0.8851, 0.25], ["Sn", "4c", 0, 0.6114, 0.25], ["O", "4c", 0, 0.2728, 0.25]], "relaxed_in": "r²SCAN", "starting_structure": "a calculated one from the Alexandria database"}, "ground_state": {"method": "r²SCAN", "program": "dft", "energy_above_hull_meV_per_atom": 71, "magnetic_order": "ferromagnetic"}, "notes_on_the_results": {"notes": ["At Sn the asymmetry is so near 1 that the quadrupole splitting and Vzz have no sign.", "At Sn the calculation gives a contact hyperfine field of −1.9 T, counted as positive along the crystal's net spin moment.", "By Löwdin's projections, Sn's valence shell holds 1.41 s and 3.25 p electrons, of which the p orbital along the axis of Vzz holds 1.11 electrons, and the two across it 1.07 each on average. These counts move charge from anions to cations, so they compare only between sites with like neighbours, and to about 0.03 electron. In our tests an imbalance of under 0.2 electron followed the gradient poorly. In a few test crystals an s electron was worth about +3.6 mm/s of shift, and a p electron −0.4.", "The remaining notes are on the crystal's structure and ground state.", "DFT often gives a metal weak moments that the real one lacks, so this one's may not be real."]}, "run_times": {"this_property": ["r²SCAN single point with electric field gradients, 2 runs (14 atoms, spin-polarised): 51 s (200 k-points) and 57 s (480 k-points) on 16 vCPUs.", "r²SCAN single point (14 atoms, 200 k-points, spin-polarised): 71 s on 16 vCPUs (Intel Xeon).", "Together these used 48 vCPU-minutes."]}}